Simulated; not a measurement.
{"formula": "MgGeP2", "space_group": "I-42d", "property": "point defect", "of": {"defect": "P vacancy"}, "method": {"name": "HSE06 supercell at one k-point, with the atoms held where r²SCAN left them after a search in PBEsol, and corrected for its size", "program": "VASP 6.6.1, with our DFT code for the band gap and the permittivities, and pydefect 0.10.1 for the correction", "known_error": "Seven anion vacancies' levels were 0.5 eV from measured ones on average."}, "notes": ["Charges from +3 to −3 were calculated, in a supercell of 48 atoms whose images lie 10.5 Å apart. There, at one mean-value k-point, away from Γ, VASP relaxed 19 defect structures with PBEsol, and then, with r²SCAN, the best at each charge that the defect held. A relaxation stops, often at its first step in the second functional, once it is predicted to gain under 4 meV more in the first or 8 meV in the second, and that gain is counted. One that runs out of steps may have up to 50 meV left. The size correction (after Kumagai and Oba) uses a static permittivity of 10.4 to 11.0 by axis.", "VASP then ran HSE06 on six of the defect's structures and on the perfect cell, with the atoms held. Those are the states that were stable in r²SCAN or might become so, and the hybrid hasn't tested any other charge. The valence-band top is the perfect cell's highest level, moved by r²SCAN's step from its k-point to the true top, and the gap of 2.1 eV is HSE06's by our DFT code.", "The remaining notes are on the crystal's structure and ground state.", "The gap in r²SCAN is typically 20 to 30% too narrow, by our tests."], "caution": "Some of these results are doubtful; see the notes after them.", "structure": {"cell": {"a": 5.765, "c": 10.616}, "sites": [["Mg", "4a", 0, 0, 0], ["Ge", "4b", 0, 0, 0.5], ["P", "8d", 0.2804, 0.25, 0.125]], "relaxed_in": "r²SCAN", "starting_structure": "a calculated one from the Materials Project"}, "values": {"host_band_gap_eV": 2.11, "stable_charges": [3, 1, 0, -1], "further_charges_may_be_stable": true, "transition_levels": [{"charges": "+3/+1", "above_valence_band_eV": 0.13, "below_conduction_band_eV": 1.98}, {"charges": "+1/0", "above_valence_band_eV": 0.76, "below_conduction_band_eV": 1.35}, {"charges": "0/-1", "above_valence_band_eV": 1.09, "below_conduction_band_eV": 1.01}]}, "ground_state": {"method": "r²SCAN", "program": "our DFT code", "energy_above_hull_meV_per_atom": 4, "magnetic_order": "none"}, "notes_on_the_results": {"notes": ["As the Fermi level rises through the gap, the defect's charge goes from +3 to +1, then 0, then −1. (+3/+1) lies 0.13 eV above the valence-band top and 1.98 eV below the conduction-band bottom. It takes more than one electron at once, but there the charge +2 lies 0.02 eV higher, so near that a negative U isn't shown. (+1/0) lies 0.76 eV above the valence-band top and 1.35 eV below the conduction-band bottom. (0/−1) lies 1.09 eV above the valence-band top and 1.01 eV below the conduction-band bottom.", "Counting from the valence-band top, the study from r²SCAN's energies, in the same gap, has (+3/+1) at 0.05 eV; (+1/0) at 0.73 eV; (0/−1) at 1.09 eV.", "At a charge of +3, its 2 nearest Ge (at first 2.33 Å away) move about 0.55 Å outwards, and its 2 nearest Mg (at first 2.54 Å away) move about 0.4 Å outwards. At a charge of +1, its 2 nearest Ge (at first 2.33 Å away) move about 0.1 Å inwards, and its 2 nearest Mg (at first 2.54 Å away) move about 0.1 Å outwards. At a charge of 0, with one unpaired electron and 68% of the atoms' spin on two Ge and two P, its 2 nearest Ge (at first 2.33 Å away) move about 0.15 Å inwards, and its 2 nearest Mg (at first 2.54 Å away) move about 0.05 Å inwards. At a charge of −1, its 2 nearest Ge (at first 2.33 Å away) move about 0.25 Å inwards, and its 2 nearest Mg (at first 2.54 Å away) move by 0.1 to 0.4 Å inwards.", "That near the valence-band top, and at so high a charge, (+3/+1) may not lie in the gap at all, given the error of the correction for the cell's size."]}, "run_times": {"this_property": ["Our DFT code, r²SCAN single point (8 atoms, 75 k-points): 6 s on 4 vCPUs (AMD EPYC).", "Our DFT code, HSE06 single point with band energies (8 atoms, 75 k-points, bands at 2 k-points): 31 s on 16 vCPUs (AMD EPYC).", "Our DFT code, r²SCAN single point with band energies (8 atoms, 5×5×5 k-mesh, bands at 4 k-points): 6 s on 4 vCPUs (AMD EPYC).", "Our DFT code, r²SCAN DFPT Γ-point phonons, permittivity and Born charges with their ground state (8 atoms, 5×5×5 k-mesh, further k-points of its own for the field's response): 55 s on 4 vCPUs (AMD EPYC 9R45).", "pydefect, finite-size charge corrections, 27 runs: 1 to 3 s each on 4 vCPUs (AMD EPYC), summing to 59 s.", "Its runs, timed or not, include those on the perfect crystal, and the semilocal search for the defect's structures."]}}